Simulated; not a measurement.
{"formula": "NiUS3", "space_group": "Pnma", "property": "band gap", "method": {"name": "HSE06, without phonons or spin–orbit coupling", "program": "dft", "known_error": "We have no test on such magnets, and in our tests on four magnetic dioxides of actinides HSE06 missed the measured gap by 0.3 eV on average."}, "notes": ["HSE06 with spin–orbit coupling isn't set up here for magnets.", "Spin–orbit coupling, which is left out, splits a partly filled f shell, and may change this gap markedly.", "The remaining notes are on the crystal's structure and ground state.", "A partly filled 5f shell has several states in r²SCAN, and a calculation can end in one that is up to 0.1 eV per atom above the lowest, with another gap and another ranking of the magnetic orders.", "The ground state's moments on uranium are the spins alone, without the orbital moments that spin–orbit coupling brings. The real moments on uranium, and their order, may be quite different, or they may vanish.", "r²SCAN puts the filled 5f levels of uranium too high and the empty ones too low, which can close a gap, and then makes its magnetic order unreliable.", "r²SCAN can give a metal moments that are too large, or that the real one lacks, and can choose the wrong order."], "caution": "The crystal's structure or ground state is in some doubt; see the notes after the results.", "structure": {"cell": {"a": 7.602, "b": 8.297, "c": 5.91}, "sites": [["Ni", "4a", 0, 0, 0], ["U", "4c", 0.1243, 0.25, 0.4344], ["S", "4c", 0.4581, 0.25, 0.6335], ["S", "8d", 0.1539, 0.5494, 0.6854]], "relaxed_in": "r²SCAN", "starting_structure": "a calculated one from the Materials Project"}, "values": {"band_gap_eV": 1.16, "gap_type": "direct", "valence_top_at": "Γ", "conduction_bottom_at": "Γ", "least_direct_gap_eV": 1.16, "band_gap_with_spin_orbit_eV": null}, "ground_state": {"method": "r²SCAN", "program": "dft", "energy_above_hull_meV_per_atom": 29, "band_gap_eV": 0.0, "band_gap_with_spin_orbit_eV": 0.0, "magnetic_order": "ferromagnetic"}, "notes_on_the_results": {"notes": ["Both edges belong to the majority spin.", "The structure was relaxed as a metal's, since r²SCAN leaves it no gap.", "The remaining notes are on the crystal's structure and ground state.", "The ground state's bands, in r²SCAN, touch or overlap only slightly, and that functional can close a real gap.", "Spin–orbit coupling takes the ground state's density of states at the Fermi level from 0.07 to 0.09 per eV per atom."]}, "run_times": {"this_property": ["HSE06 single point with band energies (20 atoms, 54 k-points, bands at 9 k-points, spin-polarised): 32 min on 16 vCPUs (AMD EPYC).", "HSE06 single point with band energies (20 atoms, 54 k-points, bands at 9 k-points, spin-polarised): 18 min on 32 vCPUs (AMD EPYC).", "PBEsol+U single point, 2 runs (20 atoms, 8 k-points, spin-polarised): 15 to 39 s each on 4 vCPUs (AMD EPYC).", "PBEsol+U search for the lowest filling of the orbitals (20 atoms, 8 k-points, spin-polarised, light settings): 91 s on 4 vCPUs (AMD EPYC).", "Together these used 18 vCPU-hours."]}}